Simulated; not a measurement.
{"formula": "KZn2Cl5", "space_group": "P2_1/m", "property": "Bader charges", "method": {"name": "r²SCAN+rVV10, with Bader's analysis of the density", "program": "our DFT code", "known_error": "In our tests on over 100 crystals, our DFT code's and VASP's mean charges of an element differed by 0.01 e in the median, and by about 0.3 e at most, in perchlorates, where our DFT code's match a calculation with all the electrons."}, "notes": ["A Bader charge is not an oxidation state: in a salt it's usually smaller, and in an alloy it also counts how the atoms share the space.", "Our own script averages the atoms' charges, and gives any maximum of the density on a bond between two like atoms of a non-metal or metalloid to those atoms.", "The remaining notes are on the crystal's structure and ground state.", "The gap of a halide in r²SCAN+rVV10 is typically 25 to 35% too narrow, by our tests."], "structure": {"cell": {"a": 6.206, "b": 10.357, "c": 7.252, "beta": 93.95}, "sites": [["K", "2e", 0.0001, 0.25, 0.1047], ["Zn", "4f", 0.4715, 0.0679, 0.6951], ["Cl", "2e", 0.679, 0.25, 0.7398], ["Cl", "4f", 0.2327, 0.0267, 0.8951], ["Cl", "4f", 0.29, 0.0828, 0.3999]], "relaxed_in": "r²SCAN+rVV10", "starting_structure": "a calculated one from the Alexandria database"}, "values": {"mean_charges_e": {"K": 0.88, "Zn": 1.18, "Cl": -0.65}, "mean_basin_volumes_Å3": {"K": 21.4, "Zn": 12.4, "Cl": 32.9}}, "ground_state": {"method": "r²SCAN+rVV10", "program": "our DFT code", "energy_above_hull_meV_per_atom": 36, "magnetic_order": "none"}, "notes_on_the_results": {"notes": ["The basins leave out 9% of the cell, where the density is under 0.001 electrons per bohr³."]}, "run_times": {"this_property": ["Our DFT code, r²SCAN+rVV10 single point with Bader charges (16 atoms, 90 k-points): 9 s on 16 vCPUs (AMD EPYC)."]}}